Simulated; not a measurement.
{"series": "O K edges: added H atoms in amorphous Ga–Zn oxide (Ga:Zn = 1:2)", "what_changes": "the site", "about": "These values are gathered from the members' own records, and the series may have further members that aren't given here. A pair of members is compared in the methods that have both. The methods disagree on it if two put it in opposite orders, each by more than any stated margin, and it's otherwise too close to tell if one is within that margin. Signs are counted likewise. A percentage is null where the mean size is within the margin. Agreement between methods doesn't show that they're right.", "quantities": [{"quantity": "the edge of a hydroxyl's O at charge +1, in eV", "methods_and_checks": ["Plane-wave PAW DFT in VASP 6.6.1, with the potentials In_d, Ga_d_GW, Zn, O and H, at 450 eV, in a periodic amorphous cell of about 72 metal atoms, made self-consistent at the one k-point (¼, ¼, ¼). Each run begins with a rough one in PBEsol, which in a charged cell gives a BRMIX warning, as it starts from neutral atoms. Every run is a single point at a structure that r²SCAN relaxed in our DFT code, in a cell that a learned potential had quenched. A defect's structure is a minimum from a search about one site. It needn't be the lowest there, nor its charge the stable one. The cell has one defect for about 100 O, and a uniform background cancels any charge. Its O are matched to the perfect film's by the least movement, which also names any vacant site, and a distance from the defect is from the nearest of that site and its H. The O K edge is the absorption of X-rays by one O's 1s electron, in the dipole approximation, as the mean of three polarisations. The cell is made self-consistent, without spin, with a whole 1s electron or half of one taken from that O and from the cell, in the meta-GGA r²SCAN or LAK. With that density held, the empty levels are found at four special k-points. A line's energy is its level, plus the cost in total energy of the whole hole in the same functional, plus one constant for each method, which puts crystalline ZnO's highest peak at 537.6 eV, the median of seven published spectra, which span 1.1 eV. Lines are Gaussians, 1 eV wide at half height, and there are no vibrations or excitations of a second electron. Everything is for 528 to 548 eV. The edge is where the cross-section first reaches 0.25 Mb, the mean energy is weighted by it, and a peak is a maximum that stands out by 3% of the highest. An initial-state shift is the depth of r²SCAN's 1s level with no hole, less the mean in the perfect cell. For that, the levels of the half of the atoms that lie furthest from the defect are aligned with the perfect cell's. The O is the hydroxyl's, or at a vacancy the one within 4 Å whose level the vacancy changes most, up or down. It's compared with the O at the same site of the perfect film. A film's spectrum would be the mean over all its O. The initial-state shifts aren't corrected for the charged defect's periodic images or background. In, Ga and Zn count as bonded to O within 2.65, 2.35 and 2.5 Å, and to H within 2.45, 2.2 and 2.25, and H to O within 1.3. At three sites in r²SCAN with a whole hole, a 3×3×3 mesh in place of the four k-points changed the cross-section by 1% on average, and moved the edge and peaks by at most 0.1 eV, though a faint peak can come or go. No larger cell was tried, and no second code has repeated a spectrum. Six measured peaks of crystalline β-Ga₂O₃, In₂O₃ and Mg(OH)₂ were compared with our nearest ones. On the scale that we had fixed beforehand, from the highest peaks of ZnO and MgO, r²SCAN's with a whole hole were 1.0 eV off on average, or 30% of the peaks' spacing, which misses our bar of 15%. That matched different peaks of MgO, so after seeing the spectra we set the scale here on ZnO alone. On it the miss is 0.5 eV (15%) with a whole hole in either functional, which is no fresh test. Half a hole does as well on the oxides, but gives no separate first peak in the hydroxide. The heights weren't checked, and we found no measured spectrum of a film like these or of a defect."], "members": [{"member": "cell 1, site 108, O 80 (Zn3)", "r²SCAN, whole hole": 534.28, "r²SCAN, half a hole": 534.37, "LAK, whole hole": 534.29}, {"member": "cell 1, site 117, O 99 (GaZn)", "note": "Its form leaves a lasting rearrangement of the film.", "r²SCAN, whole hole": 533.94, "r²SCAN, half a hole": 533.99, "LAK, whole hole": 533.95}, {"member": "cell 1, site 123, O 86 (Zn3)", "note": "Its form leaves a lasting rearrangement of the film.", "r²SCAN, whole hole": 533.27, "r²SCAN, half a hole": 533.39, "LAK, whole hole": 533.17}, {"member": "cell 1, site 154, O 79 (Zn3)", "r²SCAN, whole hole": 533.65, "r²SCAN, half a hole": 533.82, "LAK, whole hole": 533.59}, {"member": "cell 2, site 108, O 88 (GaZn)", "note": "Its form leaves a lasting rearrangement of the film. Its form lies over another that a wider search found at its site.", "r²SCAN, whole hole": 534.09, "r²SCAN, half a hole": 534.47, "LAK, whole hole": 534.07}, {"member": "cell 2, site 131, O 122 (GaZn2)", "note": "Its form leaves a lasting rearrangement of the film.", "r²SCAN, whole hole": 534.27, "r²SCAN, half a hole": 534.34, "LAK, whole hole": 534.32}, {"member": "cell 2, site 134, O 138 (Zn2)", "note": "Its form leaves a lasting rearrangement of the film.", "r²SCAN, whole hole": 533.36, "r²SCAN, half a hole": 533.5, "LAK, whole hole": 533.34}, {"member": "cell 2, site 95, O 95 (GaZn2)", "r²SCAN, whole hole": 534.07, "r²SCAN, half a hole": 534.58, "LAK, whole hole": 533.86}, {"member": "cell 3, site 113, O 119 (Zn3)", "r²SCAN, whole hole": 533.7, "r²SCAN, half a hole": 533.72, "LAK, whole hole": 533.71}, {"member": "cell 3, site 124, O 125 (Ga2Zn)", "note": "Its form leaves a lasting rearrangement of the film.", "r²SCAN, whole hole": 533.77, "r²SCAN, half a hole": 534.08, "LAK, whole hole": 533.85}, {"member": "cell 3, site 128, O 117 (GaZn2)", "r²SCAN, whole hole": 534.17, "r²SCAN, half a hole": 534.61, "LAK, whole hole": 533.88}, {"member": "cell 3, site 96, O 89 (GaZn2)"}, {"member": "cell 4, site 104, O 123 (GaZn)", "note": "Its form leaves a lasting rearrangement of the film.", "r²SCAN, whole hole": 533.49, "r²SCAN, half a hole": 533.58, "LAK, whole hole": 533.49}, {"member": "cell 4, site 120, O 137 (Zn3)", "note": "Its form leaves a lasting rearrangement of the film.", "r²SCAN, whole hole": 533.6, "r²SCAN, half a hole": 533.62, "LAK, whole hole": 533.62}, {"member": "cell 4, site 152, O 126 (Zn2)", "r²SCAN, whole hole": 533.35, "r²SCAN, half a hole": 533.64, "LAK, whole hole": 533.32}, {"member": "cell 4, site 75, O 124 (GaZn)", "note": "Its form leaves a lasting rearrangement of the film.", "r²SCAN, whole hole": 533.79, "r²SCAN, half a hole": 533.97, "LAK, whole hole": 533.82}, {"member": "cell 5, site 113, O 105 (GaZn2)", "r²SCAN, whole hole": 533.71, "r²SCAN, half a hole": 533.83, "LAK, whole hole": 533.81}, {"member": "cell 5, site 116, O 131 (Ga2Zn)", "note": "Its form leaves a lasting rearrangement of the film.", "r²SCAN, whole hole": 534.15, "r²SCAN, half a hole": 534.48, "LAK, whole hole": 533.98}, {"member": "cell 5, site 126, O 108 (Zn3)", "note": "Its form leaves a lasting rearrangement of the film.", "r²SCAN, whole hole": 533.54, "r²SCAN, half a hole": 533.57, "LAK, whole hole": 533.53}, {"member": "cell 5, site 138, O 130 (Zn3)", "r²SCAN, whole hole": 534.24, "r²SCAN, half a hole": 534.41, "LAK, whole hole": 534.18}, {"member": "cell 6, site 126, O 126 (GaZn2)", "r²SCAN, whole hole": 533.39, "r²SCAN, half a hole": 533.53, "LAK, whole hole": 533.39}, {"member": "cell 6, site 147, O 96 (GaZn)", "r²SCAN, whole hole": 533.64, "r²SCAN, half a hole": 533.68, "LAK, whole hole": 533.59}, {"member": "cell 6, site 73, O 100 (GaZn)", "r²SCAN, half a hole": 534.01, "LAK, whole hole": 533.86}, {"member": "cell 6, site 99, O 95 (GaZn)", "note": "Its form leaves a lasting rearrangement of the film.", "r²SCAN, whole hole": 533.42, "r²SCAN, half a hole": 533.51, "LAK, whole hole": 533.52}, {"member": "cell 7, site 107, O 133 (Zn2)", "note": "Its form leaves a lasting rearrangement of the film.", "r²SCAN, whole hole": 533.57, "LAK, whole hole": 533.46}, {"member": "cell 7, site 122, O 129 (Zn3)", "r²SCAN, whole hole": 533.61, "r²SCAN, half a hole": 534.2, "LAK, whole hole": 533.3}, {"member": "cell 7, site 140, O 89 (Zn3)", "note": "Its form leaves a lasting rearrangement of the film.", "r²SCAN, whole hole": 533.97, "r²SCAN, half a hole": 534.13, "LAK, whole hole": 533.96}]}, {"quantity": "the mean energy of a hydroxyl's O at charge +1, in eV", "methods_and_checks": ["Plane-wave PAW DFT in VASP 6.6.1, with the potentials In_d, Ga_d_GW, Zn, O and H, at 450 eV, in a periodic amorphous cell of about 72 metal atoms, made self-consistent at the one k-point (¼, ¼, ¼). Each run begins with a rough one in PBEsol, which in a charged cell gives a BRMIX warning, as it starts from neutral atoms. Every run is a single point at a structure that r²SCAN relaxed in our DFT code, in a cell that a learned potential had quenched. A defect's structure is a minimum from a search about one site. It needn't be the lowest there, nor its charge the stable one. The cell has one defect for about 100 O, and a uniform background cancels any charge. Its O are matched to the perfect film's by the least movement, which also names any vacant site, and a distance from the defect is from the nearest of that site and its H. The O K edge is the absorption of X-rays by one O's 1s electron, in the dipole approximation, as the mean of three polarisations. The cell is made self-consistent, without spin, with a whole 1s electron or half of one taken from that O and from the cell, in the meta-GGA r²SCAN or LAK. With that density held, the empty levels are found at four special k-points. A line's energy is its level, plus the cost in total energy of the whole hole in the same functional, plus one constant for each method, which puts crystalline ZnO's highest peak at 537.6 eV, the median of seven published spectra, which span 1.1 eV. Lines are Gaussians, 1 eV wide at half height, and there are no vibrations or excitations of a second electron. Everything is for 528 to 548 eV. The edge is where the cross-section first reaches 0.25 Mb, the mean energy is weighted by it, and a peak is a maximum that stands out by 3% of the highest. An initial-state shift is the depth of r²SCAN's 1s level with no hole, less the mean in the perfect cell. For that, the levels of the half of the atoms that lie furthest from the defect are aligned with the perfect cell's. The O is the hydroxyl's, or at a vacancy the one within 4 Å whose level the vacancy changes most, up or down. It's compared with the O at the same site of the perfect film. A film's spectrum would be the mean over all its O. The initial-state shifts aren't corrected for the charged defect's periodic images or background. In, Ga and Zn count as bonded to O within 2.65, 2.35 and 2.5 Å, and to H within 2.45, 2.2 and 2.25, and H to O within 1.3. At three sites in r²SCAN with a whole hole, a 3×3×3 mesh in place of the four k-points changed the cross-section by 1% on average, and moved the edge and peaks by at most 0.1 eV, though a faint peak can come or go. No larger cell was tried, and no second code has repeated a spectrum. Six measured peaks of crystalline β-Ga₂O₃, In₂O₃ and Mg(OH)₂ were compared with our nearest ones. On the scale that we had fixed beforehand, from the highest peaks of ZnO and MgO, r²SCAN's with a whole hole were 1.0 eV off on average, or 30% of the peaks' spacing, which misses our bar of 15%. That matched different peaks of MgO, so after seeing the spectra we set the scale here on ZnO alone. On it the miss is 0.5 eV (15%) with a whole hole in either functional, which is no fresh test. Half a hole does as well on the oxides, but gives no separate first peak in the hydroxide. The heights weren't checked, and we found no measured spectrum of a film like these or of a defect."], "members": [{"member": "cell 1, site 108, O 80 (Zn3)", "r²SCAN, whole hole": 539.53, "r²SCAN, half a hole": 540.3, "LAK, whole hole": 539.5}, {"member": "cell 1, site 117, O 99 (GaZn)", "note": "Its form leaves a lasting rearrangement of the film.", "r²SCAN, whole hole": 539.69, "r²SCAN, half a hole": 540.49, "LAK, whole hole": 539.71}, {"member": "cell 1, site 123, O 86 (Zn3)", "note": "Its form leaves a lasting rearrangement of the film.", "r²SCAN, whole hole": 538.66, "r²SCAN, half a hole": 539.31, "LAK, whole hole": 538.59}, {"member": "cell 1, site 154, O 79 (Zn3)", "r²SCAN, whole hole": 539.15, "r²SCAN, half a hole": 539.94, "LAK, whole hole": 539.09}, {"member": "cell 2, site 108, O 88 (GaZn)", "note": "Its form leaves a lasting rearrangement of the film. Its form lies over another that a wider search found at its site.", "r²SCAN, whole hole": 539.17, "r²SCAN, half a hole": 539.96, "LAK, whole hole": 539.12}, {"member": "cell 2, site 131, O 122 (GaZn2)", "note": "Its form leaves a lasting rearrangement of the film.", "r²SCAN, whole hole": 539.64, "r²SCAN, half a hole": 540.4, "LAK, whole hole": 539.63}, {"member": "cell 2, site 134, O 138 (Zn2)", "note": "Its form leaves a lasting rearrangement of the film.", "r²SCAN, whole hole": 539.39, "r²SCAN, half a hole": 540.11, "LAK, whole hole": 539.33}, {"member": "cell 2, site 95, O 95 (GaZn2)", "r²SCAN, whole hole": 539.09, "r²SCAN, half a hole": 539.88, "LAK, whole hole": 539.02}, {"member": "cell 3, site 113, O 119 (Zn3)", "r²SCAN, whole hole": 539.27, "r²SCAN, half a hole": 540.06, "LAK, whole hole": 539.25}, {"member": "cell 3, site 124, O 125 (Ga2Zn)", "note": "Its form leaves a lasting rearrangement of the film.", "r²SCAN, whole hole": 539.46, "r²SCAN, half a hole": 540.25, "LAK, whole hole": 539.5}, {"member": "cell 3, site 128, O 117 (GaZn2)", "r²SCAN, whole hole": 539.39, "r²SCAN, half a hole": 540.26, "LAK, whole hole": 539.33}, {"member": "cell 3, site 96, O 89 (GaZn2)"}, {"member": "cell 4, site 104, O 123 (GaZn)", "note": "Its form leaves a lasting rearrangement of the film.", "r²SCAN, whole hole": 539.14, "r²SCAN, half a hole": 539.91, "LAK, whole hole": 539.15}, {"member": "cell 4, site 120, O 137 (Zn3)", "note": "Its form leaves a lasting rearrangement of the film.", "r²SCAN, whole hole": 539.34, "r²SCAN, half a hole": 540.06, "LAK, whole hole": 539.33}, {"member": "cell 4, site 152, O 126 (Zn2)", "r²SCAN, whole hole": 539.51, "r²SCAN, half a hole": 540.29, "LAK, whole hole": 539.47}, {"member": "cell 4, site 75, O 124 (GaZn)", "note": "Its form leaves a lasting rearrangement of the film.", "r²SCAN, whole hole": 539.38, "r²SCAN, half a hole": 540.17, "LAK, whole hole": 539.34}, {"member": "cell 5, site 113, O 105 (GaZn2)", "r²SCAN, whole hole": 539.77, "r²SCAN, half a hole": 540.54, "LAK, whole hole": 539.81}, {"member": "cell 5, site 116, O 131 (Ga2Zn)", "note": "Its form leaves a lasting rearrangement of the film.", "r²SCAN, whole hole": 540.01, "r²SCAN, half a hole": 540.72, "LAK, whole hole": 539.95}, {"member": "cell 5, site 126, O 108 (Zn3)", "note": "Its form leaves a lasting rearrangement of the film.", "r²SCAN, whole hole": 539.42, "r²SCAN, half a hole": 540.18, "LAK, whole hole": 539.41}, {"member": "cell 5, site 138, O 130 (Zn3)", "r²SCAN, whole hole": 539.33, "r²SCAN, half a hole": 540.07, "LAK, whole hole": 539.22}, {"member": "cell 6, site 126, O 126 (GaZn2)", "r²SCAN, whole hole": 539.78, "r²SCAN, half a hole": 540.39, "LAK, whole hole": 539.77}, {"member": "cell 6, site 147, O 96 (GaZn)", "r²SCAN, whole hole": 539.65, "r²SCAN, half a hole": 540.37, "LAK, whole hole": 539.63}, {"member": "cell 6, site 73, O 100 (GaZn)", "r²SCAN, whole hole": 539.74, "r²SCAN, half a hole": 540.56, "LAK, whole hole": 539.74}, {"member": "cell 6, site 99, O 95 (GaZn)", "note": "Its form leaves a lasting rearrangement of the film.", "r²SCAN, whole hole": 539.57, "r²SCAN, half a hole": 540.3, "LAK, whole hole": 539.59}, {"member": "cell 7, site 107, O 133 (Zn2)", "note": "Its form leaves a lasting rearrangement of the film.", "r²SCAN, whole hole": 539.57, "r²SCAN, half a hole": 540.4, "LAK, whole hole": 539.54}, {"member": "cell 7, site 122, O 129 (Zn3)", "r²SCAN, whole hole": 539.52, "r²SCAN, half a hole": 540.32, "LAK, whole hole": 539.41}, {"member": "cell 7, site 140, O 89 (Zn3)", "note": "Its form leaves a lasting rearrangement of the film.", "r²SCAN, whole hole": 539.86, "r²SCAN, half a hole": 540.67, "LAK, whole hole": 539.86}]}, {"quantity": "the change from the perfect film in the edge of a hydroxyl's O at charge +1, in eV", "methods_and_checks": ["Plane-wave PAW DFT in VASP 6.6.1, with the potentials In_d, Ga_d_GW, Zn, O and H, at 450 eV, in a periodic amorphous cell of about 72 metal atoms, made self-consistent at the one k-point (¼, ¼, ¼). Each run begins with a rough one in PBEsol, which in a charged cell gives a BRMIX warning, as it starts from neutral atoms. Every run is a single point at a structure that r²SCAN relaxed in our DFT code, in a cell that a learned potential had quenched. A defect's structure is a minimum from a search about one site. It needn't be the lowest there, nor its charge the stable one. The cell has one defect for about 100 O, and a uniform background cancels any charge. Its O are matched to the perfect film's by the least movement, which also names any vacant site, and a distance from the defect is from the nearest of that site and its H. The O K edge is the absorption of X-rays by one O's 1s electron, in the dipole approximation, as the mean of three polarisations. The cell is made self-consistent, without spin, with a whole 1s electron or half of one taken from that O and from the cell, in the meta-GGA r²SCAN or LAK. With that density held, the empty levels are found at four special k-points. A line's energy is its level, plus the cost in total energy of the whole hole in the same functional, plus one constant for each method, which puts crystalline ZnO's highest peak at 537.6 eV, the median of seven published spectra, which span 1.1 eV. Lines are Gaussians, 1 eV wide at half height, and there are no vibrations or excitations of a second electron. Everything is for 528 to 548 eV. The edge is where the cross-section first reaches 0.25 Mb, the mean energy is weighted by it, and a peak is a maximum that stands out by 3% of the highest. An initial-state shift is the depth of r²SCAN's 1s level with no hole, less the mean in the perfect cell. For that, the levels of the half of the atoms that lie furthest from the defect are aligned with the perfect cell's. The O is the hydroxyl's, or at a vacancy the one within 4 Å whose level the vacancy changes most, up or down. It's compared with the O at the same site of the perfect film. A film's spectrum would be the mean over all its O. The initial-state shifts aren't corrected for the charged defect's periodic images or background. In, Ga and Zn count as bonded to O within 2.65, 2.35 and 2.5 Å, and to H within 2.45, 2.2 and 2.25, and H to O within 1.3. At three sites in r²SCAN with a whole hole, a 3×3×3 mesh in place of the four k-points changed the cross-section by 1% on average, and moved the edge and peaks by at most 0.1 eV, though a faint peak can come or go. No larger cell was tried, and no second code has repeated a spectrum. Six measured peaks of crystalline β-Ga₂O₃, In₂O₃ and Mg(OH)₂ were compared with our nearest ones. On the scale that we had fixed beforehand, from the highest peaks of ZnO and MgO, r²SCAN's with a whole hole were 1.0 eV off on average, or 30% of the peaks' spacing, which misses our bar of 15%. That matched different peaks of MgO, so after seeing the spectra we set the scale here on ZnO alone. On it the miss is 0.5 eV (15%) with a whole hole in either functional, which is no fresh test. Half a hole does as well on the oxides, but gives no separate first peak in the hydroxide. The heights weren't checked, and we found no measured spectrum of a film like these or of a defect."], "members": [{"member": "cell 1, site 108, O 80 (Zn3)", "r²SCAN, whole hole": 2.51, "r²SCAN, half a hole": 2.78, "LAK, whole hole": 2.67}, {"member": "cell 1, site 117, O 99 (GaZn)", "note": "Its form leaves a lasting rearrangement of the film.", "r²SCAN, whole hole": 1.78, "r²SCAN, half a hole": 1.96, "LAK, whole hole": 1.89}, {"member": "cell 1, site 123, O 86 (Zn3)", "note": "Its form leaves a lasting rearrangement of the film.", "r²SCAN, whole hole": 1.59, "r²SCAN, half a hole": 1.88, "LAK, whole hole": 1.59}, {"member": "cell 1, site 154, O 79 (Zn3)", "r²SCAN, whole hole": 1.88, "r²SCAN, half a hole": 2.17}, {"member": "cell 2, site 108, O 88 (GaZn)", "note": "Its form leaves a lasting rearrangement of the film. Its form lies over another that a wider search found at its site.", "r²SCAN, whole hole": 1.95, "r²SCAN, half a hole": 2.12, "LAK, whole hole": 2.07}, {"member": "cell 2, site 131, O 122 (GaZn2)", "note": "Its form leaves a lasting rearrangement of the film.", "r²SCAN, half a hole": 2.01, "LAK, whole hole": 2.03}, {"member": "cell 2, site 134, O 138 (Zn2)", "note": "Its form leaves a lasting rearrangement of the film.", "r²SCAN, whole hole": 1.38, "r²SCAN, half a hole": 1.58, "LAK, whole hole": 1.42}, {"member": "cell 2, site 95, O 95 (GaZn2)", "r²SCAN, whole hole": 1.83, "r²SCAN, half a hole": 2.13, "LAK, whole hole": 1.66}, {"member": "cell 3, site 113, O 119 (Zn3)", "r²SCAN, whole hole": 2.23, "r²SCAN, half a hole": 2.48, "LAK, whole hole": 2.36}, {"member": "cell 3, site 124, O 125 (Ga2Zn)", "note": "Its form leaves a lasting rearrangement of the film.", "r²SCAN, whole hole": 1.66, "r²SCAN, half a hole": 2.06, "LAK, whole hole": 1.78}, {"member": "cell 3, site 128, O 117 (GaZn2)", "r²SCAN, whole hole": 2.08, "r²SCAN, half a hole": 2.35}, {"member": "cell 3, site 96, O 89 (GaZn2)"}, {"member": "cell 4, site 104, O 123 (GaZn)", "note": "Its form leaves a lasting rearrangement of the film.", "r²SCAN, whole hole": 1.07, "r²SCAN, half a hole": 1.21, "LAK, whole hole": 1.13}, {"member": "cell 4, site 120, O 137 (Zn3)", "note": "Its form leaves a lasting rearrangement of the film.", "r²SCAN, whole hole": 1.41, "r²SCAN, half a hole": 1.47, "LAK, whole hole": 1.5}, {"member": "cell 4, site 152, O 126 (Zn2)", "r²SCAN, whole hole": 1.59, "LAK, whole hole": 1.67}, {"member": "cell 4, site 75, O 124 (GaZn)", "note": "Its form leaves a lasting rearrangement of the film.", "r²SCAN, half a hole": 2.06, "LAK, whole hole": 1.97}, {"member": "cell 5, site 113, O 105 (GaZn2)", "r²SCAN, whole hole": 1.59, "r²SCAN, half a hole": 1.68, "LAK, whole hole": 1.68}, {"member": "cell 5, site 116, O 131 (Ga2Zn)", "note": "Its form leaves a lasting rearrangement of the film.", "r²SCAN, whole hole": 1.69, "r²SCAN, half a hole": 1.98, "LAK, whole hole": 1.58}, {"member": "cell 5, site 126, O 108 (Zn3)", "note": "Its form leaves a lasting rearrangement of the film.", "r²SCAN, whole hole": 1.53, "r²SCAN, half a hole": 1.67, "LAK, whole hole": 1.71}, {"member": "cell 5, site 138, O 130 (Zn3)", "r²SCAN, whole hole": 2.35, "r²SCAN, half a hole": 2.59, "LAK, whole hole": 2.52}, {"member": "cell 6, site 126, O 126 (GaZn2)", "r²SCAN, whole hole": 1.3, "r²SCAN, half a hole": 1.39, "LAK, whole hole": 1.43}, {"member": "cell 6, site 147, O 96 (GaZn)", "r²SCAN, whole hole": 1.65, "r²SCAN, half a hole": 1.72, "LAK, whole hole": 1.77}, {"member": "cell 6, site 73, O 100 (GaZn)", "r²SCAN, whole hole": 1.87, "r²SCAN, half a hole": 2.06, "LAK, whole hole": 2.0}, {"member": "cell 6, site 99, O 95 (GaZn)", "note": "Its form leaves a lasting rearrangement of the film.", "r²SCAN, whole hole": 1.15, "r²SCAN, half a hole": 1.28, "LAK, whole hole": 1.28}, {"member": "cell 7, site 107, O 133 (Zn2)", "note": "Its form leaves a lasting rearrangement of the film.", "r²SCAN, whole hole": 2.05, "r²SCAN, half a hole": 2.53, "LAK, whole hole": 2.08}, {"member": "cell 7, site 122, O 129 (Zn3)", "r²SCAN, whole hole": 1.82, "r²SCAN, half a hole": 2.45, "LAK, whole hole": 1.63}, {"member": "cell 7, site 140, O 89 (Zn3)", "note": "Its form leaves a lasting rearrangement of the film.", "r²SCAN, whole hole": 1.71, "r²SCAN, half a hole": 1.81, "LAK, whole hole": 1.82}]}, {"quantity": "the change from the perfect film in the mean energy of a hydroxyl's O at charge +1, in eV", "methods_and_checks": ["Plane-wave PAW DFT in VASP 6.6.1, with the potentials In_d, Ga_d_GW, Zn, O and H, at 450 eV, in a periodic amorphous cell of about 72 metal atoms, made self-consistent at the one k-point (¼, ¼, ¼). Each run begins with a rough one in PBEsol, which in a charged cell gives a BRMIX warning, as it starts from neutral atoms. Every run is a single point at a structure that r²SCAN relaxed in our DFT code, in a cell that a learned potential had quenched. A defect's structure is a minimum from a search about one site. It needn't be the lowest there, nor its charge the stable one. The cell has one defect for about 100 O, and a uniform background cancels any charge. Its O are matched to the perfect film's by the least movement, which also names any vacant site, and a distance from the defect is from the nearest of that site and its H. The O K edge is the absorption of X-rays by one O's 1s electron, in the dipole approximation, as the mean of three polarisations. The cell is made self-consistent, without spin, with a whole 1s electron or half of one taken from that O and from the cell, in the meta-GGA r²SCAN or LAK. With that density held, the empty levels are found at four special k-points. A line's energy is its level, plus the cost in total energy of the whole hole in the same functional, plus one constant for each method, which puts crystalline ZnO's highest peak at 537.6 eV, the median of seven published spectra, which span 1.1 eV. Lines are Gaussians, 1 eV wide at half height, and there are no vibrations or excitations of a second electron. Everything is for 528 to 548 eV. The edge is where the cross-section first reaches 0.25 Mb, the mean energy is weighted by it, and a peak is a maximum that stands out by 3% of the highest. An initial-state shift is the depth of r²SCAN's 1s level with no hole, less the mean in the perfect cell. For that, the levels of the half of the atoms that lie furthest from the defect are aligned with the perfect cell's. The O is the hydroxyl's, or at a vacancy the one within 4 Å whose level the vacancy changes most, up or down. It's compared with the O at the same site of the perfect film. A film's spectrum would be the mean over all its O. The initial-state shifts aren't corrected for the charged defect's periodic images or background. In, Ga and Zn count as bonded to O within 2.65, 2.35 and 2.5 Å, and to H within 2.45, 2.2 and 2.25, and H to O within 1.3. At three sites in r²SCAN with a whole hole, a 3×3×3 mesh in place of the four k-points changed the cross-section by 1% on average, and moved the edge and peaks by at most 0.1 eV, though a faint peak can come or go. No larger cell was tried, and no second code has repeated a spectrum. Six measured peaks of crystalline β-Ga₂O₃, In₂O₃ and Mg(OH)₂ were compared with our nearest ones. On the scale that we had fixed beforehand, from the highest peaks of ZnO and MgO, r²SCAN's with a whole hole were 1.0 eV off on average, or 30% of the peaks' spacing, which misses our bar of 15%. That matched different peaks of MgO, so after seeing the spectra we set the scale here on ZnO alone. On it the miss is 0.5 eV (15%) with a whole hole in either functional, which is no fresh test. Half a hole does as well on the oxides, but gives no separate first peak in the hydroxide. The heights weren't checked, and we found no measured spectrum of a film like these or of a defect."], "members": [{"member": "cell 1, site 108, O 80 (Zn3)", "r²SCAN, whole hole": 1.0, "r²SCAN, half a hole": 1.52, "LAK, whole hole": 1.06}, {"member": "cell 1, site 117, O 99 (GaZn)", "note": "Its form leaves a lasting rearrangement of the film.", "r²SCAN, half a hole": 1.39, "LAK, whole hole": 1.03}, {"member": "cell 1, site 123, O 86 (Zn3)", "note": "Its form leaves a lasting rearrangement of the film.", "r²SCAN, whole hole": 0.53, "r²SCAN, half a hole": 1.01, "LAK, whole hole": 0.5}, {"member": "cell 1, site 154, O 79 (Zn3)", "r²SCAN, whole hole": 0.81, "r²SCAN, half a hole": 1.38, "LAK, whole hole": 0.84}, {"member": "cell 2, site 108, O 88 (GaZn)", "note": "Its form leaves a lasting rearrangement of the film. Its form lies over another that a wider search found at its site.", "r²SCAN, whole hole": 0.58, "r²SCAN, half a hole": 1.06, "LAK, whole hole": 0.61}, {"member": "cell 2, site 131, O 122 (GaZn2)", "note": "Its form leaves a lasting rearrangement of the film.", "r²SCAN, whole hole": 0.97, "r²SCAN, half a hole": 1.35, "LAK, whole hole": 1.02}, {"member": "cell 2, site 134, O 138 (Zn2)", "note": "Its form leaves a lasting rearrangement of the film.", "r²SCAN, whole hole": 0.86, "r²SCAN, half a hole": 1.34, "LAK, whole hole": 0.85}, {"member": "cell 2, site 95, O 95 (GaZn2)", "r²SCAN, whole hole": 0.52, "r²SCAN, half a hole": 0.98, "LAK, whole hole": 0.52}, {"member": "cell 3, site 113, O 119 (Zn3)", "r²SCAN, whole hole": 0.72, "r²SCAN, half a hole": 1.27, "LAK, whole hole": 0.78}, {"member": "cell 3, site 124, O 125 (Ga2Zn)", "note": "Its form leaves a lasting rearrangement of the film.", "r²SCAN, whole hole": 0.91, "r²SCAN, half a hole": 1.33}, {"member": "cell 3, site 128, O 117 (GaZn2)", "r²SCAN, whole hole": 0.99, "r²SCAN, half a hole": 1.44, "LAK, whole hole": 0.98}, {"member": "cell 3, site 96, O 89 (GaZn2)", "r²SCAN, whole hole": 0.9}, {"member": "cell 4, site 104, O 123 (GaZn)", "note": "Its form leaves a lasting rearrangement of the film.", "r²SCAN, whole hole": 0.29, "r²SCAN, half a hole": 0.64, "LAK, whole hole": 0.31}, {"member": "cell 4, site 120, O 137 (Zn3)", "note": "Its form leaves a lasting rearrangement of the film.", "r²SCAN, whole hole": 0.72, "r²SCAN, half a hole": 1.13, "LAK, whole hole": 0.76}, {"member": "cell 4, site 152, O 126 (Zn2)", "r²SCAN, whole hole": 1.05, "r²SCAN, half a hole": 1.67, "LAK, whole hole": 1.12}, {"member": "cell 4, site 75, O 124 (GaZn)", "note": "Its form leaves a lasting rearrangement of the film.", "r²SCAN, whole hole": 0.99, "r²SCAN, half a hole": 1.47, "LAK, whole hole": 1.04}, {"member": "cell 5, site 113, O 105 (GaZn2)", "r²SCAN, whole hole": 0.69, "r²SCAN, half a hole": 1.05, "LAK, whole hole": 0.76}, {"member": "cell 5, site 116, O 131 (Ga2Zn)", "note": "Its form leaves a lasting rearrangement of the film.", "r²SCAN, whole hole": 0.64, "r²SCAN, half a hole": 1.05, "LAK, whole hole": 0.61}, {"member": "cell 5, site 126, O 108 (Zn3)", "note": "Its form leaves a lasting rearrangement of the film.", "r²SCAN, whole hole": 0.55, "r²SCAN, half a hole": 0.97, "LAK, whole hole": 0.58}, {"member": "cell 5, site 138, O 130 (Zn3)", "r²SCAN, whole hole": 0.73, "r²SCAN, half a hole": 1.24, "LAK, whole hole": 0.77}, {"member": "cell 6, site 126, O 126 (GaZn2)", "r²SCAN, whole hole": 0.97, "r²SCAN, half a hole": 1.24, "LAK, whole hole": 1.02}, {"member": "cell 6, site 147, O 96 (GaZn)", "r²SCAN, whole hole": 0.9, "r²SCAN, half a hole": 1.29, "LAK, whole hole": 0.97}, {"member": "cell 6, site 73, O 100 (GaZn)", "r²SCAN, whole hole": 1.12, "r²SCAN, half a hole": 1.63, "LAK, whole hole": 1.19}, {"member": "cell 6, site 99, O 95 (GaZn)", "note": "Its form leaves a lasting rearrangement of the film.", "r²SCAN, whole hole": 1.2, "r²SCAN, half a hole": 1.58, "LAK, whole hole": 1.24}, {"member": "cell 7, site 107, O 133 (Zn2)", "note": "Its form leaves a lasting rearrangement of the film.", "r²SCAN, whole hole": 0.77, "r²SCAN, half a hole": 1.34, "LAK, whole hole": 0.81}, {"member": "cell 7, site 122, O 129 (Zn3)", "r²SCAN, whole hole": 0.84, "r²SCAN, half a hole": 1.41, "LAK, whole hole": 0.81}, {"member": "cell 7, site 140, O 89 (Zn3)", "note": "Its form leaves a lasting rearrangement of the film.", "r²SCAN, whole hole": 1.17, "LAK, whole hole": 1.21}]}]}